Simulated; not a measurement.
{"formula": "CrPd6Sb", "space_group": "P4/mmm", "property": "Mössbauer parameters", "of": {"nucleus": "121Sb"}, "method": {"name": "r²SCAN", "program": "dft", "known_error": "In our tests its isomer shifts missed 16 measured ones by 0.5 mm/s on average, and its quadrupole couplings missed 83 measured ones of various elements, three of them Sb's, by 10% in the median."}, "notes": ["The parameters are for atoms at rest. Velocities are for the γ ray of 37.13 keV. The coupling is eQVzz, for the ground level's tabulated quadrupole moment Q of −543 mb (Stone, IAEA, INDC(NDS)-0833, 2021).", "The hyperfine field rests on the calculated magnetic order, leaves out its orbital and dipolar parts, and isn't given as a value. At Sb in Pd₂MnSb it was 15% too large (Phys. Rev. C 13, OSTI 7362589).", "The isomer shift is against InSb, from the density at the nucleus by a straight line that is fitted to the measured shifts of 16 sites. In our tests that line put InSb itself at +0.47 mm/s, and not at zero. How well it ranks similar crystals hasn't been tested.", "Spin–orbit coupling is left out, which can move the gradients at and beside Sb. In our tests it moved some heavy elements' by next to nothing, and Bi's in Bi₂Se₃ by over half.", "The gradients are those of the magnetic state, whose order, uneven filling of the orbitals or slight distortion can give a site a gradient or an asymmetry that the structure's symmetry forbids.", "The remaining notes are on the crystal's structure and ground state.", "r²SCAN puts the magnetic metals Cr, Fe and Co too low in energy beside many of their compounds, so one that has been made can seem unstable, most of all where that element is among its competing phases.", "r²SCAN can give a metal moments that are too large, or that the real one lacks, and can choose the wrong order."], "caution": "Some of these results are doubtful; see the notes after them.", "structure": {"cell": {"a": 3.981, "c": 7.816}, "sites": [["Cr", "1a", 0, 0, 0], ["Pd", "1c", 0.5, 0.5, 0], ["Pd", "1d", 0.5, 0.5, 0.5], ["Pd", "4i", 0, 0.5, 0.2458], ["Sb", "1b", 0, 0, 0.5]], "relaxed_in": "r²SCAN", "starting_structure": "a calculated one from the Alexandria database"}, "values": {"sites": {"Sb": {"isomer_shift_mm_per_s": 0.8, "quadrupole_coupling_mm_per_s": 0.16, "Vzz_1e21_V_per_m2": -0.37, "asymmetry": 0, "Vzz_axis": "along c", "contact_hyperfine_field_T": null}}}, "ground_state": {"method": "r²SCAN", "program": "dft", "energy_above_hull_meV_per_atom": 27, "magnetic_order": "antiferromagnetic"}, "notes_on_the_results": {"notes": ["At Sb, a coarser mesh of k-points changes the quadrupole coupling by 0.03 mm/s.", "At Sb the calculation gives a contact hyperfine field of size 51.5 T.", "By Löwdin's projections, Sb's valence shell holds 1.60 s and 3.13 p electrons, of which the p orbital along the axis of Vzz holds 1.05 electrons, and the two across it 1.04 each on average. These counts move charge from anions to cations, so they compare only between sites with like neighbours, and to about 0.03 electron. In our tests an imbalance of under 0.2 electron followed the gradient poorly. In a few test crystals an s electron was worth about −19 mm/s of shift, and a p electron +1."]}, "run_times": {"this_property": ["r²SCAN single point with electric field gradients, 2 runs (16 atoms, spin-polarised): 50 s (392 k-points) and 73 s (768 k-points) on 16 vCPUs (AMD EPYC).", "r²SCAN single point (16 atoms, 392 k-points, spin-polarised): 59 s on 16 vCPUs (AMD EPYC).", "Together these used 49 vCPU-minutes."]}}